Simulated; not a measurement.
{"formula": "Mo2CrGe", "space_group": "P4_2/mmc", "property": "relaxed structure and formation energy", "method": {"name": "r²SCAN", "program": "dft", "known_error": "On magnetic metals in our tests, it missed measured formation enthalpies by 0.08 eV per atom and volumes by 2% on average. Its competing phases and elements may have used any of our builds. Put on one zero, their energies agreed within 0.13 meV per atom in nine of ten, but about one magnetic run in fifty ended in another state."}, "notes": ["A learned potential took the relaxation's first steps, and DFT finished it. No distortion of lower symmetry was looked for, except any that an order of spins or orbitals brings, so the crystal may be unstable against one.", "The hull is built from a list of measured and predicted phases of these elements, in the same method. Most of those were relaxed by a learned potential and then loosely by DFT, which in a few left the potential's cell as it was.", "In our tests the cohesive energies of 22 transition metals missed by 0.4 eV per atom on average, and a compound carries its elements' errors in proportion.", "The states at the Fermi level are averaged over about 0.1 eV.", "The formation energy is relative to bcc Mo, antiferromagnetic bcc Cr and diamond Ge.", "Our list of phases has no other structure of this formula, so none was compared.", "r²SCAN puts the magnetic metals Cr, Fe and Co too low in energy beside many of their compounds, so one that has been made can seem unstable, most of all where that element is among its competing phases. In our tests, the formation energies of CoSb, Co₂P, Zr₂Co, HfCo₂, FeGe, FeSi and Cr₃Si lay about 0.1 to 0.2 eV per atom above measured ones, but those of Pt's alloys with Cr or Fe (CrPt₃, FePt, FePt₃ and Fe₃Pt) lay about as far below.", "r²SCAN can give a metal moments that are too large, or that the real one lacks, and can choose the wrong order."], "values": {"formation_energy_eV_per_atom": -0.066, "energy_above_hull_meV_per_atom": 48, "cohesive_energy_eV_per_atom": 4.72, "band_gap_eV": 0.0, "states_at_fermi_level_per_eV_per_atom": 0.52, "unenhanced_sommerfeld_coefficient_mJ_per_K2_per_mol_of_atoms": 1.22, "density_g_per_cm3": 9.05, "volume_Å3_per_atom": 14.51, "magnetic_order": "antiferromagnetic", "kind_of_order_is_decided_in_this_method": true, "net_moment_μB_per_formula_unit": 0.0, "dimensions_of_bonding": 3, "is_polar": false, "nearest_neighbours_Å": {"Cr–Cr": 2.4, "Mo–Mo": 2.43, "Mo–Ge": 2.69}, "neighbours": {"Mo": "6 Mo (1 at 2.43, 1 at 2.49 and 4 at 2.97 Å), 4 Ge (2 at 2.69 and 2 at 2.76 Å) and 4 Cr at 3.00 Å", "Cr": "2 Cr at 2.40 Å (180° apart), 4 Ge at 2.74 Å and 8 Mo at 3.00 Å", "Ge": "8 Mo (4 at 2.69 and 4 at 2.76 Å) and 4 Cr at 2.74 Å [icosahedron]"}, "lowest_mixture_of_other_formulas": [{"formula": "Mo3Ge", "space_group": "Pm-3n", "share_of_atoms": 0.6, "formation_energy_eV_per_atom": -0.155, "structure_is_from": "the Materials Project"}, {"formula": "Cr", "share_of_atoms": 0.25}, {"formula": "MoGe2", "space_group": "Pnma", "share_of_atoms": 0.15, "formation_energy_eV_per_atom": -0.144, "structure_is_from": "the Materials Project"}], "energy_above_that_mixture_meV_per_atom": 48}, "structure": {"cell": {"a": 4.922, "c": 4.792}, "sites": [["Mo", "4j", 0.253, 0, 0], ["Cr", "2f", 0.5, 0.5, 0.25], ["Ge", "2c", 0, 0.5, 0]], "relaxed_in": "r²SCAN", "before_relaxation": {"source": "a calculated one from the Open Quantum Materials Database", "space_group": "P4_2/mmc", "cell": {"a": 4.911, "c": 4.776}, "sites": [["Mo", "4j", 0.2523, 0, 0], ["Cr", "2f", 0.5, 0.5, 0.25], ["Ge", "2c", 0, 0.5, 0]]}}, "run_times": {"relaxation_and_ground_state": ["The learned potential PET-OMat, first guess at the structure, which DFT may not use (8 atoms): 7 s on 4 vCPUs (AMD EPYC).", "r²SCAN single point, 15 runs: from 7 s (8 atoms, 392 k-points, light settings) to 49 s (16 atoms, 192 k-points, spin-polarised, light settings) on 4 vCPUs (AMD EPYC), summing to 4.6 min.", "r²SCAN single point, 13 runs (spin-polarised): from 11 s (16 atoms, 192 k-points, light settings) to 51 s (32 atoms, 192 k-points) on 16 vCPUs (AMD EPYC), summing to 4.7 min.", "r²SCAN relaxation, 13 runs (spin-polarised): from 13 s (8 atoms, 320 k-points, 5 steps) to 72 s (16 atoms, 160 k-points, 11 steps) on 16 vCPUs (AMD EPYC), summing to 5.6 min.", "r²SCAN single point with band energies (8 atoms, 768 k-points, bands at 193 k-points, spin-polarised): 25 s on 16 vCPUs (AMD EPYC).", "Together these used 3.2 vCPU-hours."]}}